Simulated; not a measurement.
{"formula": "CdSnAs2", "space_group": "I-42d", "property": "point defect", "of": {"defect": "Ho on Cd's site"}, "method": {"name": "HSE06 supercell at one k-point, with the atoms relaxed from where r²SCAN+rVV10 left them after a search in PBEsol, and corrected for its size, with r²SCAN+rVV10's changes of energy in a larger supercell of 96 atoms, with the 4f electrons of Ho held in the core, as many as Ho³⁺ has", "program": "VASP 6.6.1, with our DFT code for the band gap and the permittivities, and pydefect 0.10.1 for the correction", "known_error": "This sort of defect wasn't checked systematically, but donors' levels deeper than 0.1 eV were 0.3 eV from measured ones on average, and anion vacancies' 0.5 eV; any level at which the 4f shell of Ho gains or loses an electron is missing, and so is any charge that needs one; those tests had no larger supercell, no relaxation in the hybrid and no host whose gap r²SCAN closes."}, "notes": ["Charges from +1 to −1 were calculated, in a supercell of 48 atoms whose images lie 11.4 Å apart. There, at one mean-value k-point, away from Γ, VASP relaxed eight defect structures with PBEsol, and then, with r²SCAN+rVV10, the best at each charge that the defect held. A relaxation stops, often at its first step in the second functional, once it is predicted to gain under 4 meV more in the first or 8 meV in the second, and that gain is counted. One that runs out of steps may have up to 50 meV left. The size correction (after Kumagai and Oba) uses a static permittivity of 15.5 to 17.0 by axis, from our DFT code's perturbation theory with r²SCAN. That functional gives this crystal next to no gap, so the permittivity is a rough one, from a coarse k-mesh that avoids the points of high symmetry.", "A shallow level's depth isn't the hybrid's own, since the model takes its mass and permittivity from the study in r²SCAN.", "The values leave out spin–orbit coupling."], "caution": "Some of these results are doubtful; see the notes after them.", "values": {"host_band_gap_eV": 0.28, "stable_charges": [1, 0], "transition_levels": [{"charges": "+1/0", "above_valence_band_eV": 0.28, "below_conduction_band_eV": 0.0, "kind": "shallow donor"}]}, "structure": {"cell": {"a": 6.116, "c": 11.964}, "sites": [["Cd", "4a", 0, 0, 0], ["Sn", "4b", 0, 0, 0.5], ["As", "8d", 0.2541, 0.25, 0.125]], "relaxed_in": "r²SCAN+rVV10", "starting_structure": "a calculated one from the Materials Project"}, "ground_state": {"method": "r²SCAN+rVV10", "program": "our DFT code", "energy_above_hull_meV_per_atom": 0, "magnetic_order": "none"}, "notes_on_the_results": {"notes": ["VASP then relaxed the perfect cell and three of the defect's structures in HSE06, on the same lattice but without dispersion forces. The perfect cell's atoms moved by up to 0.01 Å, which gained 0.01 eV, and the defect's structures were given the same moves beforehand. The valence-band top is the perfect cell's highest level, moved by r²SCAN's step from its k-point to the true top. The gap of 0.28 eV is HSE06's by our DFT code on r²SCAN's structure, plus the 0.01 eV by which relaxing widened it at the cell's k-point.", "With r²SCAN+rVV10, VASP also relaxed the states that are stable or nearly so in a larger supercell, of 96 atoms whose images lie 14.3 Å apart, and corrected them likewise. That changed their energies by +0.03 eV at +1. HSE06 wasn't run in that cell, and its energies at those charges are given the same changes.", "As the Fermi level rises through the gap, the defect's charge goes from +1 to 0. (+1/0) is shallow: no deeper state of its electron was found, and a hydrogen-like model with a calculated band mass of 0.051 free-electron masses binds it by under 0.01 eV. No negative state was found to be stable in the gap.", "Counting from the valence-band top, the study from r²SCAN+rVV10's energies, in HSE06's gap of 0.27 eV on r²SCAN's structure, has (+1/0) shallow, under 0.01 eV from the conduction-band bottom by a hydrogen-like model.", "At a charge of +1, it has 4 As at 2.75 Å, where Cd had 4 As at 2.65 Å.", "In HSE06 some of the charge is in a band at a charge of 0, so that state is left out.", "The defect's own relaxation in HSE06 gained 0.00 eV at +1 and 0.02 eV at −1.", "The 4f electrons of Ho are held in the core, so any band edge, level or trapping that they would bring is left out. At a charge of −1 the extra electrons spread widely from each of the search's usual starting structures that settled in PBEsol, whose conduction band lies too low. So two distorted starting structures were relaxed again at a k-point where that band lies 0.37 eV higher. The lowest structure that kept those electrons localised was relaxed in r²SCAN+rVV10 at the usual k-point, and kept them there too.", "These further numbers aren't settled. A state at a charge of 0 isn't counted, since some of the charge is in a band. If it is counted, then by HSE06's own states, at +1, 0 and −1, (+1/0) lies 1.10 eV inside the conduction band. The energy of so spread an electron depends on the cell. At its one k-point, the perfect crystal's lowest empty level lies 1.38 eV above the conduction-band bottom, and the electron gains up to 0.10 eV by exchange with itself.", "With so narrow a gap in r²SCAN the bands are far from parabolic, so the band mass is rough, and so is a shallow level's depth. Only the nearest neighbours are listed, so longer bonds may be left out.", "In r²SCAN+rVV10 the crystal's bands meet or nearly do, so its step to the valence-band top is rough.", "The remaining notes are on the crystal's structure and ground state.", "The ground state's bands, in r²SCAN+rVV10, touch or overlap only slightly, and that functional can close a real gap."]}, "run_times": {"this_property": ["Our DFT code, r²SCAN single point, 2 runs (8 atoms): 5 s (75 k-points) and 12 s (432 k-points) on 4 vCPUs (AMD EPYC).", "Our DFT code, r²SCAN single point with band energies, 2 runs (8 atoms, 200 k-points): 11 s (bands at 112 k-points) and 23 s (bands at 301 k-points) on 16 vCPUs (Intel Xeon).", "Our DFT code, r²SCAN single point with band energies, 3 runs (8 atoms): from 7 s (75 k-points, bands at 4 k-points) to 15 s (200 k-points, bands at 15 k-points) on 4 vCPUs (AMD EPYC), summing to 31 s.", "Our DFT code, HSE06 single point (8 atoms, 75 k-points): 20 s on 16 vCPUs (AMD EPYC).", "Our DFT code, HSE06 single point with band energies, 3 runs (8 atoms, 75 k-points, bands at 3 k-points): 41 to 86 s each on 16 vCPUs, summing to 3.5 min.", "Our DFT code, r²SCAN DFPT permittivity and Born charges with their ground state (8 atoms, 32 k-points): 4.8 min on 4 vCPUs (AMD EPYC).", "Our DFT code, r²SCAN DFPT Γ-point phonons with their ground state (8 atoms, 32 k-points): 13 min on 4 vCPUs (AMD EPYC).", "pydefect, finite-size charge corrections, 12 runs: 2 to 3 s each on 4 vCPUs (AMD EPYC), summing to 27 s.", "Its runs, timed or not, include those on the perfect crystal, and the semilocal search for the defect's structures."]}}